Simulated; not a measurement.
{"material": "La3Sn7", "space_group": "Cmmm (65)", "method": "Plane-wave PAW DFT in our DFT code, on a perfect, fully ordered crystal, which may really be disordered, or stable only at another pressure or temperature. The main method, r²SCAN, relaxed it at 0 K within its space group, and searched its primitive cell for a lower electronic or magnetic state. Its Fermi surface is in r²SCAN, PBEsol, LAK (the meta-GGA of Lebeda, Aschebrock and Kümmel), HSE06 and r²SCAN with spin–orbit coupling, all from that structure and any moments, with no further search. Spin–orbit coupling is left out unless it's named. The interpolated bands were cut into sheets at a row of energies, for a thermal mean at 295 K, and Chambers's formula was summed over the electrons' semiclassical orbits on them, without magnetic breakdown. Except in any section on phonons, the scattering isn't calculated. Every state is assumed to have either the same mean free path λ or the same relaxation time, whose size then cancels from the weak-field Hall coefficient. In r²SCAN, PBEsol, LAK, HSE06 and r²SCAN with spin–orbit coupling the sheets are the program's coarser ones, since the run with the usual ones failed. The Hall tensors for assumed scattering in r²SCAN, PBEsol, LAK, HSE06 and r²SCAN with spin–orbit coupling, at 295 K, and any bands' parts of them, come instead from further runs, in which our own code summed the weak-field limit of Chambers's formula over the sheets' triangles, with no orbits. Those sheets were cut at the usual accuracy, though in PBEsol, HSE06 and r²SCAN with spin–orbit coupling without the program's optional refinement.", "definitions": "The Hall tensor R is that of E = (R B) × J, and is negative for electrons. Its mean is a third of its trace. The Hall density is 1/|eR|, from that mean, and counts the carriers only for a single round pocket. ρλ is the resistivity times an equal path, and its mean is that of the mean conductivity. The Hall mobility is the size of the mean R over the mean resistivity, so in an anisotropic metal it mixes directions. It's left out where the anisotropy is extreme, or puts it above the mobility for every choice of axes. The ballistic conductance is per area of the named plane. x lies along a, y in the plane of a and b, and z at right angles to both.", "tests": "Our tests, as shares of a Hall tensor's largest component (or of 0.5e-10 m³/C, if that is more), for assumed scattering: in the main method, finer meshes and sheets moved about 4,000 metals' tensors at 0 K by a median 0.3%, about one in 100 by over 10%, and the worst by 56%. Our own sum over the triangles stands in for the orbits where the usual sheets failed, where ρλ differs over tenfold between directions, or where the tensors at 0 and 295 K lie very far apart. In PBEsol, VASP with BoltzTraP2 repeated 131 cells of up to 8 atoms within a median 2.5% for equal paths and 5% for equal times, though a tenth were over about 20% off, and the worst 73%. The finer settings moved the mean transverse magnetoresistance at 100 T nm by a median 0.3% of itself and up to 20%, where it's over 0.001%. HSE06's k-mesh is twice as coarse as the others', and neither it nor the phonons' meshes were tested.", "lab_check": "Our Hall coefficients missed their lab check, which was fixed beforehand for equal paths. In 15 nonmagnetic compounds at room temperature, two of them silicides and none an aluminide, the main method's differed from the measured ones by a median 59%, with one sign wrong, and 5 of 14 elements' signs were wrong too. For equal times the compounds' differed by 57%, with no sign wrong. With the phonons' own scattering they differed by 39%, with no sign wrong, in the 14 that gave a value. Most of the measurements are of films or were read off figures, and three doubtful ones were left out. Other studies of three of our worst misses, which we looked for only afterwards, differ from those used by up to tenfold and lie nearer to ours, so these figures may overstate our errors up to twofold.", "series": ["The La–Sn system: Hall coefficients"], "doubts": ["Some of these results are doubtful; see the notes after them."], "with_the_phonons'_scattering": "Its phonons weren't calculated, so its stability is unchecked too.", "Hall_coefficient_at_295_K_for_assumed_scattering_1e-10_m3_C": {"r²SCAN": {"equal_mean_free_paths": {"field along a": 3.0, "field along b": -6.63, "field along c": 10.2, "mean": 2.19}, "equal_relaxation_times": {"field along a": 1.86, "field along b": -5.07, "field along c": 11.1, "mean": 2.61}}, "PBEsol": {"equal_mean_free_paths": {"field along a": 2.94, "field along b": -7.09, "field along c": 10.3, "mean": 2.04}, "equal_relaxation_times": {"field along a": 0.231, "field along b": -5.98, "field along c": 11.4, "mean": 1.89}}, "LAK": {"equal_mean_free_paths": {"field along a": 3.42, "field along b": -6.99, "field along c": 9.34, "mean": 1.92}, "equal_relaxation_times": {"field along a": 2.2, "field along b": -4.99, "field along c": 10.2, "mean": 2.48}}, "HSE06": {"equal_mean_free_paths": {"field along a": 4.03, "field along b": -6.86, "field along c": 10.7, "mean": 2.61}, "equal_relaxation_times": {"field along a": 2.3, "field along b": -5.39, "field along c": 11.0, "mean": 2.63}}, "r²SCAN with spin–orbit coupling": {"equal_mean_free_paths": {"field along a": 3.0, "field along b": -6.46, "field along c": 11.7, "mean": 2.73}, "equal_relaxation_times": {"field along a": 4.06, "field along b": -4.54, "field along c": 15.3, "mean": 4.95}}}, "its_mean_for_equal_paths": {"sign": "All 5 methods with a value have it positive, though they share that assumption.", "range_across_methods_1e-10_m3_C": 0.81, "as_percent_of_their_mean_size": 35.0}, "from_that_mean": {"r²SCAN": {"sign": "as of holes", "Hall_density_1e22_per_cm3": 2.84, "Hall_density_per_atom": 0.821, "Hall_mobility_for_each_nm_of_path_cm2_V_s": 0.906}, "PBEsol": {"sign": "as of holes", "Hall_density_1e22_per_cm3": 3.07, "Hall_density_per_atom": 0.885, "Hall_mobility_for_each_nm_of_path_cm2_V_s": 0.851}, "LAK": {"sign": "as of holes", "Hall_density_1e22_per_cm3": 3.24, "Hall_density_per_atom": 0.937, "Hall_mobility_for_each_nm_of_path_cm2_V_s": 0.81}, "HSE06": {"sign": "as of holes", "Hall_density_1e22_per_cm3": 2.39, "Hall_density_per_atom": 0.691, "Hall_mobility_for_each_nm_of_path_cm2_V_s": 1.07}, "r²SCAN with spin–orbit coupling": {"sign": "as of holes", "Hall_density_1e22_per_cm3": 2.28, "Hall_density_per_atom": 0.659, "Hall_mobility_for_each_nm_of_path_cm2_V_s": 1.02}}, "by_band_in_r²SCAN_for_equal_paths": {"about": "The bands near the Fermi level, upwards in energy, but for those with next to no part. Two that a screw axis sticks together on a face of the zone count as one.", "bands": [{"percent_of_the_conductivity": 1.3, "part_of_the_mean_Hall_coefficient_1e-10_m3_C": 1.21}, {"percent_of_the_conductivity": 31.0, "part_of_the_mean_Hall_coefficient_1e-10_m3_C": 13.1}, {"percent_of_the_conductivity": 63.9, "part_of_the_mean_Hall_coefficient_1e-10_m3_C": -8.67}, {"percent_of_the_conductivity": 3.8, "part_of_the_mean_Hall_coefficient_1e-10_m3_C": -3.42}]}, "magnetoresistance": {"about": "The rise of the resistivity in a field, in % and to no finer than 0.001, for equal paths. It depends only on the field times the path. A mean is over fields and currents along x, y and z. These values have no lab check.", "transverse_mean": {"r²SCAN": {"100 T nm": 7.4, "1000 T nm": 130.0}, "PBEsol": {"100 T nm": 7.6, "1000 T nm": 130.0}, "LAK": {"100 T nm": 7.5, "1000 T nm": 130.0}, "HSE06": {"100 T nm": 7.5, "1000 T nm": 130.0}, "r²SCAN with spin–orbit coupling": {"100 T nm": 5.9, "1000 T nm": 120.0}}, "longitudinal_mean": {"r²SCAN": {"100 T nm": 3.6, "1000 T nm": 42.0}, "PBEsol": {"100 T nm": 3.7, "1000 T nm": 41.0}, "LAK": {"100 T nm": 3.8, "1000 T nm": 44.0}, "HSE06": {"100 T nm": 3.7, "1000 T nm": 42.0}, "r²SCAN with spin–orbit coupling": {"100 T nm": 2.8, "1000 T nm": 37.0}}, "in_r²SCAN_at_100_T_nm": {"field along x": {"current along x": 3.9, "current along y": 7.3, "current along z": 7.8}, "field along y": {"current along x": 5.4, "current along y": 2.7, "current along z": 7.1}, "field along z": {"current along x": 7.5, "current along y": 9.4, "current along z": 4.4}}}, "Fermi_surface": {"r²SCAN": {"rho_lambda_1e-16_ohm_m2": {"along a": 20.0, "along b": 31.7, "along c": 23.7, "mean": 24.2}, "mean_speed_1e5_m_s": 6.11, "ballistic_conductance_1e15_S_m2": {"(001)": 0.314, "(100)": 0.354, "(010)": 0.249, "(110)": 0.352, "(101)": 0.323, "(011)": 0.315, "(111)": 0.323}}, "PBEsol": {"rho_lambda_1e-16_ohm_m2": {"along a": 19.4, "along b": 31.6, "along c": 23.6, "mean": 23.9}, "mean_speed_1e5_m_s": 5.51, "ballistic_conductance_1e15_S_m2": {"(001)": 0.314, "(100)": 0.358, "(010)": 0.251, "(110)": 0.357, "(101)": 0.331, "(011)": 0.315, "(111)": 0.33}}, "LAK": {"rho_lambda_1e-16_ohm_m2": {"along a": 19.9, "along b": 30.7, "along c": 23.1, "mean": 23.8}, "mean_speed_1e5_m_s": 6.35, "ballistic_conductance_1e15_S_m2": {"(001)": 0.322, "(100)": 0.36, "(010)": 0.256, "(110)": 0.359, "(101)": 0.328, "(011)": 0.323, "(111)": 0.327}}, "HSE06": {"rho_lambda_1e-16_ohm_m2": {"along a": 20.1, "along b": 31.4, "along c": 24.1, "mean": 24.4}, "mean_speed_1e5_m_s": 6.97, "ballistic_conductance_1e15_S_m2": {"(001)": 0.31, "(100)": 0.351, "(010)": 0.251, "(110)": 0.35, "(101)": 0.321, "(011)": 0.311, "(111)": 0.32}}, "r²SCAN with spin–orbit coupling": {"rho_lambda_1e-16_ohm_m2": {"along a": 22.1, "along b": 34.8, "along c": 26.7, "mean": 26.9}, "mean_speed_1e5_m_s": 5.66, "ballistic_conductance_1e15_S_m2": {"(001)": 0.281, "(100)": 0.321, "(010)": 0.227, "(110)": 0.319, "(101)": 0.29, "(011)": 0.282, "(111)": 0.289}}}, "at_0_K": {"Hall_coefficient_1e-10_m3_C": {"r²SCAN": {"equal_mean_free_paths": {"field along a": 1.07, "field along b": -8.23, "field along c": 9.33, "mean": 0.72}, "equal_relaxation_times": {"field along a": 1.28, "field along b": -5.89, "field along c": 10.6, "mean": 2.01}}}, "largest_change_of_a_component_with_finer_meshes_and_sheets_in_r²SCAN": {"equal_mean_free_paths": {"1e-10_m3_C": 0.093, "percent_of_the_largest_component": 1.0}, "equal_relaxation_times": {"1e-10_m3_C": 0.037, "percent_of_the_largest_component": 0.3}}}, "copper_calculated_likewise": {"Hall_coefficient_at_295_K_1e-10_m3_C": {"with_the_phonons'_scattering": {"r²SCAN": -0.399, "PBEsol": -0.389, "RPBE": -0.477}, "equal_mean_free_paths": {"r²SCAN": -0.357, "PBEsol": -0.358, "LAK": -0.35, "HSE06": -0.375}, "equal_relaxation_times": {"r²SCAN": -0.452, "PBEsol": -0.453, "LAK": -0.444, "HSE06": -0.472}}, "transverse_magnetoresistance_at_100_T_nm_percent": {"r²SCAN": 0.027, "PBEsol": 0.027, "LAK": 0.027, "HSE06": 0.028}}, "structure_in_r²SCAN": {"conventional_cell": {"lengths_A": [4.5838, 26.851, 4.6919], "angles_deg": [90.0, 90.0, 90.0]}, "primitive_vectors_A": [[2.2919, -13.4255, 0.0], [2.2919, 13.4255, 0.0], [0.0, 0.0, 4.6919]], "fractional_sites": [["La", 0.0, 0.0, 0.0], ["La", 0.817, 0.183, 0.0], ["La", 0.183, 0.817, 0.0], ["Sn", 0.5, 0.5, 0.5], ["Sn", 0.5929, 0.4071, 0.0], ["Sn", 0.4071, 0.5929, 0.0], ["Sn", 0.9063, 0.0937, 0.5], ["Sn", 0.0937, 0.9063, 0.5], ["Sn", 0.7141, 0.2859, 0.5], ["Sn", 0.2859, 0.7141, 0.5]]}, "notes_on_the_results": {"doubts": ["In r²SCAN its bands' parts of the mean Hall coefficient for equal paths nearly cancel, so unequal scattering could change even its sign."]}, "run_times": ["r²SCAN relaxation of the crystal, with a search for lower electronic states, in our DFT code (10 atoms): 633 s on 32 vCPUs (AMD EPYC 9755).", "r²SCAN Fermi sheets at 295 K, with their orbits in a magnetic field, in our DFT code, in which at least one calculation stopped for want of memory: 248 s on 16 vCPUs (Intel Xeon).", "r²SCAN Fermi sheets at 295 K, with their orbits in a magnetic field, in our DFT code (10 atoms): 160 s on 16 vCPUs (AMD EPYC).", "r²SCAN Fermi sheets at 0 K, with their orbits in a magnetic field, in our DFT code, 2 runs (10 atoms): 133 to 181 s each on 16 vCPUs (AMD EPYC, AMD EPYC 9755).", "PBEsol Fermi sheets at 295 K, with their orbits in a magnetic field, in our DFT code, in which at least one calculation stopped for want of memory: 218 s on 16 vCPUs (Intel Xeon).", "PBEsol Fermi sheets at 295 K, with their orbits in a magnetic field, in our DFT code (10 atoms): 165 s on 16 vCPUs (Intel Xeon).", "LAK Fermi sheets at 295 K, with their orbits in a magnetic field, in our DFT code, in which at least one calculation stopped for want of memory: 166 s on 16 vCPUs (AMD EPYC).", "LAK Fermi sheets at 295 K, with their orbits in a magnetic field, in our DFT code (10 atoms): 212 s on 16 vCPUs (Intel Xeon).", "HSE06 Fermi sheets at 295 K, with their orbits in a magnetic field, in our DFT code, in which at least one calculation stopped for want of memory: 652 s on 16 vCPUs (Intel Xeon).", "HSE06 Fermi sheets at 295 K, with their orbits in a magnetic field, in our DFT code (10 atoms): 110 s on 16 vCPUs (AMD EPYC).", "r²SCAN with spin–orbit coupling Fermi sheets at 295 K, with their orbits in a magnetic field, in our DFT code, in which at least one calculation stopped for want of memory: 1,992 s on 16 vCPUs (Intel Xeon).", "r²SCAN with spin–orbit coupling Fermi sheets at 295 K, with their orbits in a magnetic field, in our DFT code (10 atoms): 450 s on 16 vCPUs (Intel Xeon).", "r²SCAN Fermi sheets at 295 K, for the sum over their triangles, in our DFT code (10 atoms): 895 s on 16 vCPUs (AMD EPYC).", "PBEsol Fermi sheets at 295 K, for the sum over their triangles, in our DFT code (10 atoms): 75 s on 16 vCPUs (AMD EPYC).", "LAK Fermi sheets at 295 K, for the sum over their triangles, in our DFT code, 2 runs (10 atoms): 109 to 2,553 s each on 16 vCPUs (AMD EPYC, Intel Xeon).", "HSE06 Fermi sheets at 295 K, for the sum over their triangles, in our DFT code (10 atoms): 231 s on 16 vCPUs (AMD EPYC).", "r²SCAN with spin–orbit coupling Fermi sheets at 295 K, for the sum over their triangles, in our DFT code, in which at least one calculation stopped for want of memory: 295 s on 16 vCPUs (AMD EPYC).", "r²SCAN with spin–orbit coupling Fermi sheets at 295 K, for the sum over their triangles, in our DFT code (10 atoms): 340 s on 32 vCPUs (Intel Xeon)."]}